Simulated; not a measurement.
{"formula": "Fe5O7", "space_group": "Cm", "property": "a calculation that gave no result", "of": {"calculation": "a core-hole calculation", "settings": {"element": "O", "functional": "r2scan+u"}}, "method": {"name": "a core-hole calculation in r²SCAN+U, for the crystal as relaxed in r²SCAN+U (U = 2.5 eV on Fe)", "program": "dft"}, "notes": ["The remaining notes are on the crystal's structure and ground state.", "In our tests on oxides, the gap in r²SCAN with a U missed measured ones by 0.5 eV on average, and was about as often too wide as too narrow.", "r²SCAN+U can choose the wrong magnetic order, or give one to a crystal that really has none.", "With a U, an order of the d orbitals can distort a crystal far more than it really does."], "structure": {"cell": {"a": 9.618, "b": 2.882, "c": 8.766, "beta": 105.07}, "sites": [["Fe", "2a", 0, 0, 0], ["Fe", "2a", 0.1067, 0, 0.4027], ["Fe", "2a", 0.217, 0, 0.826], ["Fe", "2a", 0.4116, 0, 0.5965], ["Fe", "2a", 0.8072, 0, 0.222], ["O", "2a", 0.0619, 0, 0.6267], ["O", "2a", 0.1435, 0, 0.1956], ["O", "2a", 0.369, 0, 0.0423], ["O", "2a", 0.4572, 0, 0.3697], ["O", "2a", 0.6068, 0, 0.9084], ["O", "2a", 0.7631, 0, 0.4692], ["O", "2a", 0.844, 0, 0.7706]], "relaxed_in": "r²SCAN+U (U = 2.5 eV on Fe)", "starting_structure": "a calculated one from the Materials Project"}, "ground_state": {"method": "r²SCAN+U", "program": "dft", "energy_above_hull_meV_per_atom": 126, "magnetic_order": "ferrimagnetic"}, "notes_on_the_results": {"notes": ["The DFT code gave no binding energy, since with the hole the supercell's moments or occupations changed by more than it allows for a hole.", "The remaining notes are on the crystal's structure and ground state.", "The crystal's relaxation began in space group C2/m with 12 atoms in the primitive cell, and didn't keep that symmetry."]}, "run_times": {"this_calculation": ["r²SCAN+U single point (12 atoms, 80 k-points, spin-polarised): 19 s on 4 vCPUs (AMD EPYC).", "PBEsol+U DFPT permittivity and Born charges with their ground state (12 atoms, 288 k-points, further k-points of its own for the field's response, spin-polarised): 97 s on 16 vCPUs (AMD EPYC).", "pydefect, image-charge correction: 1 s on 4 vCPUs (AMD EPYC).", "r²SCAN+U ΔSCF core-level binding energy from a ground state and a core-hole run, 5 runs (60 atoms, 16 k-points, spin-polarised): 3.0 to 5.9 min each on 16 vCPUs (AMD EPYC), summing to 20 min.", "r²SCAN+U ΔSCF core-level binding energy from a ground state and a core-hole run, with its final state rejected (60 atoms, 16 k-points, spin-polarised): 19 min on 16 vCPUs (AMD EPYC).", "Together these used 11 vCPU-hours."]}}